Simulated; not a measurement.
{"material": "A free film of monoclinic (P2₁/c) ZrO2 with (-111) faces, 6 layers of cations thick, in a 2×1 cell, at its crystal's own lattice, bare, doped with 1 × (2 La for Zr and 1 O vacancy) in the cell", "series": ["A free film of monoclinic (P2₁/c) ZrO2 with (-111) faces, 6 layers of cations thick, at its crystal's own lattice, bare, doped with 1 × (2 La for Zr and 1 O vacancy) in the cell. What changes is the cell, in which a larger one dilutes the dopants.", "A free film of a compound in the phase monoclinic (P2₁/c) with (-111) faces, 6 layers of cations thick, in a 2×1 cell, at its crystal's own lattice, bare, doped with 1 × (2 La for the host's cation and 1 O vacancy) in the cell. What changes is the compound.", "A free film of monoclinic (P2₁/c) ZrO2 with (-111) faces, 6 layers of cations thick, in a 2×1 cell, at its crystal's own lattice, bare, doped with 1 × (a dopant's neutral group) in the cell. What changes is the dopant.", "A free film of ZrO2, 6 layers of cations thick, with 8 in each, at its crystal's own lattice, doped with 1 × (2 La for Zr and 1 O vacancy) in the cell. What changes is the phase and its face."], "method": "Plane-wave PAW DFT in VASP 6.6.1, with static nuclei and a 600 eV cutoff, on a neutral periodic film of Zr46La2O95 with 14 Å of vacuum and a dipole correction. It was cut from the crystal's r²SCAN+rVV10 structure (indexed on a cell of 5.130, 5.234 and 5.291 Å at 90.0°, 99.1° and 90.0°), with a face of 13.519 × 7.328 Å at 63.6°. Energies are on a 1×1 k-mesh that is shifted off Γ. Levels are on a 1×2 one with Γ, which can miss a band's edge, and so are HSE06's energies, as differences from r²SCAN+rVV10's. One-shot HSE06 is HSE06's energy and levels on r²SCAN+rVV10's orbitals, without self-consistency. There is no vibrational energy, substrate or electrode. The cell has 48 cation sites, 8 in each layer, so the dopants aren't dilute. At each depth the learned potential PET-MAD, with an electrostatic term of ours, searched their sites and surroundings, from the undoped film's r²SCAN+rVV10 structure. The dopants stay in the named layers of cations, or for an anion beside them, and anything that only balances their charge may lie about a layer further. The middle is only 2 layers under a face's, so it isn't the bulk. It is both central layers, which dopants may share, so the sign of the vacuum's step there can depend on which the search took. r²SCAN+rVV10 relaxed the lowest few, with every atom free and steps from PET-MAD, and the other functionals' values are single points on the lowest that keeps the phase, or failing that the lowest. For the solution energy the undoped film takes up 2 cations of hexagonal La2O3 and gives off 2 cations of monoclinic ZrO2. By our own mark, a doped film keeps its phase if the bonds of the half of its cations that lie furthest from the dopants are, as vectors, within 0.16 Å of the undoped film's on average.", "known_errors": ["r²SCAN+rVV10's segregation energies, against 4 estimated from annealed surfaces (Y in ZrO2 and Al2O3, Ca in MgO and Mg in Al2O3): 143% off on average (our mark is 50%), and 3 are too large in size; 4 of 4 have the right sign. This missed our marks. Their trends across dopants, and the solution energies, are unchecked.", "The crystals' ionisation energies in HSE06, one-shot or self-consistent, against 9 from photoemission on oxides and GaN: 7% off on average (our mark is 10%), and 3 are too large in size; the changes between them are 71% off (mark 50%), and 24 of 27 go the right way. This missed our marks.", "A search with twice the effort, from another seed, found a lower form, by over 0.05 eV a cell, in 3 of 35 of the dopants' depths that keep their phase. The largest gain was 1.05 eV a cell, or 70% of their mean solution energy.", "In PBEsol, Quantum ESPRESSO's energies for each area differ from VASP's by 1.1% on average, in 82 of our bare films.", "On average over the 319 of our bare ZrO2 films that had both, one-shot HSE06 differs from self-consistent HSE06 by 0.2% in the energy for each area, +0.05 eV (+0.6%) in the ionisation energy and +0.12 eV (+2.4%) in the gap.", "A dopant's own empty level may be further off. One-shot gaps are wider than self-consistent ones by 10% in TiO2, 32% in CeO2, and within 5% of them in our other compounds that had both.", "A doped film often has several nearly tied forms, and which is lowest can change the vacuum's step by 1 eV, or as much as its whole size."], "thickness_at_the_crystal's_density_nm": 1.9, "segregation_energy_eV_per_La": {"about": "The film's energy with the dopants there, over that with them in its middle.", "in the top layer": {"r²SCAN+rVV10": -1.705, "r²SCAN": -1.682, "PBEsol": -1.601, "LDA": -1.668, "one-shot HSE06": -1.696, "methods_agree_on_the_sign": "yes"}, "in the second layer": {"r²SCAN+rVV10": -0.157, "r²SCAN": -0.168, "PBEsol": -0.213, "LDA": -0.257, "one-shot HSE06": -0.215, "methods_agree_on_the_sign": "yes"}}, "about_the_edges": "Against the vacuum beside each face. The film's own edges are its last filled and first empty levels, wherever in the film they lie.", "the_undoped_film's_own_edges_eV": {"r²SCAN+rVV10": {"top": {"ionisation_energy": 6.85, "electron_affinity": 2.96}, "bottom": {"ionisation_energy": 6.85, "electron_affinity": 2.96}, "gap": 3.89}, "one-shot HSE06": {"top": {"ionisation_energy": 7.6, "electron_affinity": 2.52}, "bottom": {"ionisation_energy": 7.6, "electron_affinity": 2.52}, "gap": 5.08}}, "about_the_sites": "Coordinations are Hoppe's effective ones, with their weighted bond lengths, and charges are Bader's. A vacancy's place is the undoped film's O site that is left over when the others are paired with the doped film's anions. Those often move so that two or more sites share the vacancy, and another of them, a few Å away, could then as well have been given.", "with_the_dopants": {"in the top layer": {"search": "PET-MAD relaxed 853 starts, of which 0 left the phase, and r²SCAN+rVV10 relaxed 3. Of PET-MAD's starts, 3 came from the forms that like dopants or hosts take. The others ended +0.05 and +0.05 eV from this one.", "r²SCAN+rVV10_change_in_the_bonds_far_from_them_A": 0.0, "that_change_in_each_layer_from_the_top_A": [0.34, 0.08, 0.02, 0.01, 0.0, 0.0], "solution_energy_eV_per_La": {"r²SCAN+rVV10": -0.668, "r²SCAN": -0.651, "PBEsol": -0.706, "LDA": -0.819, "one-shot HSE06": -0.736, "methods_agree_on_the_sign": "yes"}, "change_from_the_undoped_film_in_the_top's_vacuum_over_the_bottom's_eV": {"r²SCAN+rVV10": -0.75, "r²SCAN": -0.75, "PBEsol": -0.73, "LDA": -0.73}, "the_film's_own_edges_eV": {"r²SCAN+rVV10": {"top": {"ionisation_energy": 6.1, "electron_affinity": 2.21}, "bottom": {"ionisation_energy": 6.85, "electron_affinity": 2.96}, "gap": 3.89}, "one-shot HSE06": {"top": {"ionisation_energy": 6.85, "electron_affinity": 1.77}, "bottom": {"ionisation_energy": 7.6, "electron_affinity": 2.52}, "gap": 5.08}}, "r²SCAN+rVV10_sites": [{"what": "La", "depth_under_the_top_layer_A": -0.33, "coordination": 5.9, "bond_A": 2.414, "bader_charge_e": 2.16}, {"what": "La", "depth_under_the_top_layer_A": -0.54, "distances_to_those_before_A": [3.87], "coordination": 5.0, "bond_A": 2.338, "bader_charge_e": 2.14}, {"what": "O vacancy", "depth_under_the_top_layer_A": -1.19, "distances_to_those_before_A": [3.65, 2.07]}]}, "in the second layer": {"search": "PET-MAD relaxed 800 starts, of which 0 left the phase, and r²SCAN+rVV10 relaxed 3. Of PET-MAD's starts, 4 came from the forms that like dopants or hosts take. The others ended +0.11 and +0.22 eV from this one.", "r²SCAN+rVV10_change_in_the_bonds_far_from_them_A": 0.03, "that_change_in_each_layer_from_the_top_A": [0.2, 0.31, 0.1, 0.05, 0.02, 0.02], "solution_energy_eV_per_La": {"r²SCAN+rVV10": 0.881, "r²SCAN": 0.864, "PBEsol": 0.682, "LDA": 0.592, "one-shot HSE06": 0.744, "methods_agree_on_the_sign": "yes"}, "change_from_the_undoped_film_in_the_top's_vacuum_over_the_bottom's_eV": {"r²SCAN+rVV10": -0.18, "r²SCAN": -0.18, "PBEsol": -0.17, "LDA": -0.17}, "the_film's_own_edges_eV": {"r²SCAN+rVV10": {"top": {"ionisation_energy": 6.65, "electron_affinity": 2.99}, "bottom": {"ionisation_energy": 6.82, "electron_affinity": 3.16}, "gap": 3.66}, "one-shot HSE06": {"top": {"ionisation_energy": 7.4, "electron_affinity": 2.54}, "bottom": {"ionisation_energy": 7.58, "electron_affinity": 2.71}, "gap": 4.87}}, "r²SCAN+rVV10_sites": [{"what": "La", "depth_under_the_top_layer_A": 3.41, "coordination": 6.5, "bond_A": 2.372, "bader_charge_e": 2.12}, {"what": "La", "depth_under_the_top_layer_A": 3.15, "distances_to_those_before_A": [3.66], "coordination": 7.0, "bond_A": 2.423, "bader_charge_e": 2.14}, {"what": "O vacancy", "depth_under_the_top_layer_A": 3.48, "distances_to_those_before_A": [2.1, 1.76]}]}, "in the middle": {"search": "PET-MAD relaxed 867 starts, of which 0 left the phase, and r²SCAN+rVV10 relaxed 2. Of PET-MAD's starts, 5 came from the forms that like dopants or hosts take. The others ended +0.07 eV from this one.", "r²SCAN+rVV10_change_in_the_bonds_far_from_them_A": 0.02, "that_change_in_each_layer_from_the_top_A": [0.03, 0.1, 0.34, 0.07, 0.02, 0.01], "solution_energy_eV_per_La": {"r²SCAN+rVV10": 1.037, "r²SCAN": 1.032, "PBEsol": 0.895, "LDA": 0.849, "one-shot HSE06": 0.959, "methods_agree_on_the_sign": "yes"}, "change_from_the_undoped_film_in_the_top's_vacuum_over_the_bottom's_eV": {"r²SCAN+rVV10": -0.33, "r²SCAN": -0.33, "PBEsol": -0.29, "LDA": -0.29}, "the_film's_own_edges_eV": {"r²SCAN+rVV10": {"top": {"ionisation_energy": 6.54, "electron_affinity": 2.77}, "bottom": {"ionisation_energy": 6.86, "electron_affinity": 3.09}, "gap": 3.77}, "one-shot HSE06": {"top": {"ionisation_energy": 7.29, "electron_affinity": 2.32}, "bottom": {"ionisation_energy": 7.61, "electron_affinity": 2.64}, "gap": 4.96}}, "r²SCAN+rVV10_sites": [{"what": "La", "depth_under_the_top_layer_A": 6.59, "coordination": 6.6, "bond_A": 2.382, "bader_charge_e": 2.14}, {"what": "La", "depth_under_the_top_layer_A": 6.38, "distances_to_those_before_A": [3.77], "coordination": 5.9, "bond_A": 2.376, "bader_charge_e": 2.14}, {"what": "O vacancy", "depth_under_the_top_layer_A": 6.18, "distances_to_those_before_A": [4.18, 1.65]}]}}, "r²SCAN+rVV10_structure_with_the_dopants_in_the_top_layer": {"cell_A": [[13.519, 0.0, 0.0], [3.255, 6.566, 0.0], [0.0, 0.0, 32.3]], "fractional_positions": {"O": "0.2355 0.8524 0.7833; 0.6578 0.4894 0.7787; 0.9330 0.9683 0.7726; 0.4024 0.0083 0.7715; 0.1882 0.5083 0.7667; 0.5290 0.1915 0.7663; 0.9187 0.5765 0.7610; 0.0490 0.1754 0.7563; 0.3960 0.5372 0.7418; 0.7378 0.1639 0.7241; 0.2417 0.1841 0.7214; 0.5149 0.7005 0.7178; 0.7328 0.7747 0.7127; 0.0278 0.7087 0.7124; 0.1924 0.8457 0.7045; 0.3949 0.2378 0.6873; 0.8935 0.2318 0.6859; 0.0690 0.3616 0.6743; 0.5709 0.3569 0.6741; 0.3489 0.8808 0.6668; 0.8546 0.8812 0.6654; 0.6920 0.5278 0.6550; 0.1949 0.5251 0.6519; 0.5578 0.9035 0.6461; 0.0543 0.9024 0.6361; 0.3958 0.5484 0.6263; 0.8960 0.5502 0.6261; 0.6754 0.0706 0.6214; 0.1740 0.0783 0.6198; 0.3593 0.1861 0.6089; 0.8513 0.2031 0.6081; 0.5454 0.6054 0.5883; 0.0484 0.5903 0.5858; 0.7243 0.7228 0.5767; 0.2250 0.7241 0.5752; 0.5056 0.2457 0.5700; 0.0031 0.2465 0.5692; 0.8468 0.8933 0.5567; 0.3454 0.8948 0.5556; 0.7068 0.2684 0.5425; 0.2080 0.2685 0.5417; 0.5489 0.9165 0.5285; 0.0486 0.9158 0.5279; 0.3293 0.4387 0.5221; 0.8274 0.4402 0.5220; 0.5066 0.5640 0.5108; 0.0053 0.5657 0.5097; 0.7003 0.9627 0.4900; 0.1988 0.9657 0.4894; 0.8769 0.0899 0.4778; 0.3778 0.0890 0.4776; 0.6567 0.6126 0.4719; 0.1576 0.6120 0.4712; 0.4988 0.2601 0.4579; 0.9978 0.2605 0.4576; 0.3601 0.6344 0.4442; 0.8594 0.6344 0.4435; 0.7011 0.2830 0.4305; 0.2014 0.2823 0.4303; 0.4811 0.8051 0.4241; 0.9806 0.8056 0.4240; 0.6590 0.9312 0.4125; 0.1593 0.9304 0.4122; 0.3501 0.3346 0.3912; 0.8499 0.3339 0.3912; 0.5310 0.4543 0.3800; 0.0309 0.4543 0.3797; 0.8088 0.9811 0.3736; 0.3092 0.9809 0.3736; 0.6521 0.6255 0.3602; 0.1519 0.6254 0.3601; 0.5124 0.0034 0.3464; 0.0123 0.0034 0.3463; 0.3557 0.6506 0.3323; 0.8556 0.6508 0.3322; 0.6330 0.1747 0.3254; 0.1331 0.1743 0.3254; 0.3125 0.2863 0.3135; 0.8122 0.2866 0.3134; 0.5076 0.6985 0.2941; 0.0074 0.6989 0.2939; 0.6833 0.8290 0.2832; 0.1833 0.8288 0.2831; 0.9605 0.3530 0.2770; 0.4605 0.3531 0.2770; 0.2988 0.9973 0.2526; 0.7988 0.9973 0.2526; 0.1646 0.3599 0.2447; 0.6646 0.3599 0.2447; 0.5153 0.0268 0.2333; 0.0152 0.0268 0.2333; 0.7822 0.5382 0.2302; 0.2823 0.5380 0.2302; 0.4715 0.6703 0.2167; 0.9714 0.6701 0.2167", "La": "0.5932 0.8404 0.7632; 0.8526 0.3206 0.7565", "Zr": "0.1060 0.8557 0.7559; 0.3533 0.3001 0.7479; 0.5737 0.3917 0.7404; 0.0834 0.4049 0.7392; 0.3336 0.8523 0.7373; 0.8635 0.8495 0.7309; 0.7534 0.2187 0.6580; 0.2535 0.2133 0.6568; 0.5122 0.6683 0.6510; 0.7343 0.7629 0.6474; 0.0172 0.6644 0.6464; 0.2322 0.7676 0.6434; 0.9919 0.2141 0.6369; 0.4959 0.2126 0.6365; 0.4055 0.5842 0.5598; 0.9043 0.5819 0.5592; 0.6688 0.0286 0.5521; 0.1668 0.0323 0.5513; 0.8854 0.1316 0.5463; 0.3860 0.1312 0.5461; 0.6475 0.5800 0.5391; 0.1485 0.5798 0.5374; 0.5588 0.9486 0.4615; 0.0579 0.9498 0.4611; 0.8196 0.3972 0.4535; 0.3210 0.3959 0.4534; 0.5378 0.4988 0.4488; 0.0375 0.4983 0.4483; 0.7999 0.9452 0.4404; 0.3001 0.9454 0.4402; 0.7100 0.3163 0.3641; 0.2101 0.3162 0.3640; 0.4728 0.7651 0.3557; 0.9725 0.7653 0.3556; 0.6926 0.8605 0.3496; 0.1926 0.8602 0.3495; 0.4518 0.3165 0.3424; 0.9515 0.3164 0.3424; 0.6219 0.1323 0.2611; 0.1218 0.1323 0.2610; 0.3670 0.6824 0.2608; 0.8670 0.6824 0.2608; 0.3423 0.2403 0.2525; 0.8422 0.2404 0.2524; 0.5991 0.6837 0.2442; 0.0990 0.6837 0.2441"}}, "run_times": ["a crystal's r²SCAN+rVV10 relaxation in VASP, with steps from PET-MAD (12 atoms): 274 s on 16 vCPUs (AMD EPYC).", "a search of the faces with the learned potential PET-MAD, 4 runs (72 to 144 atoms): 107 to 793 s each on 16 vCPUs (Intel Xeon).", "a film's r²SCAN+rVV10 relaxation in VASP, with steps from PET-MAD (72 atoms): 894 s on 16 vCPUs (AMD EPYC).", "a film's r²SCAN+rVV10 relaxation in VASP, with steps from PET-MAD, 11 runs (143 to 144 atoms): 1,294 to 4,297 s each on 32 vCPUs (AMD EPYC, Intel Xeon).", "a search of the dopants' sites with the learned potential PET-MAD, 12 runs (143 atoms): 467 to 1,032 s each on 32 vCPUs (AMD EPYC, Intel Xeon).", "a search of the dopants' sites with the learned potential PET-MAD, 3 runs (143 atoms): 122 to 190 s each on 8 vCPUs (AMD EPYC, Intel Xeon).", "a film's single points in VASP, in r²SCAN+rVV10, r²SCAN, PBEsol and the LDA, with Bader's charges by critic2, 4 runs (143 to 144 atoms): 3,542 to 6,316 s each on 32 vCPUs (AMD EPYC, Intel Xeon).", "a film's one-shot HSE06 single point in VASP, after one in r²SCAN+rVV10, 4 runs (143 to 144 atoms): 4,004 to 5,585 s each on 32 vCPUs (AMD EPYC).", "a crystal's single points in VASP, in r²SCAN+rVV10, r²SCAN, PBEsol and the LDA, with Bader's charges by critic2, 2 runs (5 to 24 atoms): 186 to 361 s each on 8 vCPUs (AMD EPYC).", "a crystal's one-shot HSE06 single point in VASP, after one in r²SCAN+rVV10 (24 atoms): 288 s on 16 vCPUs (AMD EPYC).", "a crystal's r²SCAN+rVV10 relaxation in VASP, with steps from PET-MAD (5 atoms): 461 s on 8 vCPUs (AMD EPYC).", "a crystal's one-shot HSE06 single point in VASP, after one in r²SCAN+rVV10, 2 runs (5 to 12 atoms): 155 to 197 s each on 8 vCPUs (AMD EPYC).", "a crystal's single points in VASP, in r²SCAN+rVV10, r²SCAN, PBEsol and the LDA, with Bader's charges by critic2 (12 atoms): 179 s on 16 vCPUs (AMD EPYC)."]}